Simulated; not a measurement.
{"formula": "AgIn2Po3I", "space_group": "Cm", "property": "Bader charges", "method": {"name": "r²SCAN+rVV10, with Bader's analysis of the density", "program": "our DFT code", "known_error": "In our tests on over 100 crystals, our DFT code's and VASP's mean charges of an element differed by 0.01 e in the median, and by about 0.3 e at most, in perchlorates, where our DFT code's match a calculation with all the electrons."}, "notes": ["Sites are numbered by element in the order of the structure's list, and are given only where an element's atoms differ by 0.05 e or more.", "A Bader charge is not an oxidation state: in a salt it's usually smaller, and in an alloy it also counts how the atoms share the space.", "Our own script averages the atoms' charges, and gives any maximum of the density on a bond between two like atoms of a non-metal or metalloid to those atoms.", "The values leave out spin–orbit coupling.", "The remaining notes are on the crystal's structure and ground state.", "Nearly all the compounds of Po from which the hull is built are copies of like elements' compounds, so a missing competing phase is likelier than usual.", "Without spin–orbit coupling, the gap in r²SCAN+rVV10 of a compound of Pb, Bi or Po can be far wider than the real one, as it is in PbTe and Bi₂Te₃.", "With spin–orbit coupling a gap in r²SCAN+rVV10 is usually too narrow, so it needn't be nearer the real one than the gap without."], "values": {"mean_charges_e": {"Ag": 0.11, "In": 0.69, "Po": -0.35, "I": -0.43}, "charges_of_unlike_sites_e": {"In1": 0.76, "In2": 0.62}, "mean_basin_volumes_Å3": {"Ag": 26.6, "In": 26.8, "Po": 45.9, "I": 49.8}}, "structure": {"cell": {"a": 14.958, "b": 4.553, "c": 8.01, "beta": 100.96}, "sites": [["Ag", "2a", 0, 0, 0], ["In", "2a", 0.2445, 0, 0.6882], ["In", "2a", 0.4842, 0, 0.4591], ["Po", "2a", 0.4383, 0, 0.7922], ["Po", "2a", 0.6806, 0, 0.467], ["Po", "2a", 0.9032, 0, 0.2662], ["I", "2a", 0.1902, 0, 0.0052]], "relaxed_in": "r²SCAN+rVV10", "starting_structure": "a guess, made by putting other elements into another crystal's structure, with its cell estimated from like compounds, by learned potentials and a fit to DFT's volumes"}, "ground_state": {"method": "r²SCAN+rVV10", "program": "our DFT code", "energy_above_hull_meV_per_atom": 41, "magnetic_order": "none"}, "run_times": {"this_property": ["Our DFT code, r²SCAN+rVV10 single point with Bader charges (7 atoms, 128 k-points): 60 s on 4 vCPUs (Intel Xeon)."]}}